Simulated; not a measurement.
{"formula": "BaRu4Sb12", "space_group": "Im-3", "property": "surface energy and work function", "of": {"face": "(2 1 1)", "terminations": ["Sb, with BaRu2 at 0.10 Å beneath it as cut", "Sb, with Sb at 0.13 Å and Sb at 0.71 Å beneath it as cut"]}, "method": {"name": "r²SCAN on a slab", "program": "dft", "known_error": "In our r²SCAN tests, work functions were 0.2 eV too low on average and up to 0.7 (37 faces of 16 crystals), and five elements' mean surface energies within 21% of measurement; compounds' are untested."}, "notes": ["The surface stress is rough: in our test on one face of a metal, it went from 0.8 to 1.9 N/m with the mesh and the thickness.", "The slab's two sides differ, so its energy and stress are their means, and any pair of numbers is in the order of the terminations.", "The slab is bare and stoichiometric. A learned potential (PET-OMat) chose its cut and starting positions, from which r²SCAN relaxed it, with its middle held. A reconstruction may have been missed, and no other thickness was tried.", "The values leave out spin–orbit coupling."], "values": {"mean_surface_energy_J_per_m2": 1.11, "work_function_eV": [3.79, 4.77], "mean_tensile_surface_stress_averaged_over_directions_N_per_m": 0.3, "outer_atoms_move_out_from_slab_middle_A": [{"Sb": -0.23}, {"Sb": -0.1}]}, "structure": {"cell": {"a": 9.378}, "sites": [["Ba", "2a", 0, 0, 0], ["Ru", "8c", 0.25, 0.25, 0.25], ["Sb", "24g", 0, 0.1596, 0.3444]], "relaxed_in": "r²SCAN", "starting_structure": "a calculated one from the Materials Project", "slab": {"atoms": 51, "thickness_A": 11.5, "surface_cell": {"a": 8.12, "b": 13.26, "gamma": 90.0}}}, "ground_state": {"method": "r²SCAN", "program": "dft", "energy_above_hull_meV_per_atom": 0, "magnetic_order": "none"}, "notes_on_the_results": {"notes": ["The cut breaks 7.4 Ru–Sb (2.65 Å), 4.6 Ba–Sb (3.56 Å) and 3.7 Sb–Sb (2.92 to 2.99 Å) bonds per nm², for the two new faces together.", "Another cut of this face gives 1.09 J/m², as the mean of its two sides.", "The remaining notes are on the crystal's structure and ground state.", "The ground state's Fermi level lies about 1.1 eV below a gap of about 0.5 eV, with 2 holes between them for every 17 atoms."]}, "run_times": {"this_property": ["The learned potential PET-OMat, first guess at the structure, which DFT may not use (17 atoms): 8 s on 4 vCPUs (AMD EPYC).", "The learned potential PET-OMat, screening and relaxations of candidate slabs, 3 runs (at most 112 atoms): from 76 s (1 face) to 2.8 min (8 faces) on 16 vCPUs, summing to 5.9 min.", "r²SCAN relaxation in a fixed cell, 5 runs (cell with vacuum): from 49 s (34 atoms, 25 k-points, 6 steps) to 8.9 min (68 atoms, 15 k-points, 6 steps) on 16 vCPUs, summing to 21 min.", "r²SCAN single point, 9 runs: from 90 s (17 atoms, 504 k-points) to 8.7 min (68 atoms, 28 k-points, cell with vacuum) on 16 vCPUs (Intel Xeon), summing to 35 min.", "Together these used 16 vCPU-hours.", "These runs were for 5 cuts of its faces together."]}}